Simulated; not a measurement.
{"property": "binding energies and charge levels of a defect pair", "host": "β-Ga₂O₃", "formula": "Ga2O3", "space_group": "C2/m", "defect": "Al on a site of Ga next to In on a site of Ga", "symbol": "Al_Ga–In_Ga", "method": "The defects' values and the gaps are calculated by DFT, and not measured. The main ones are the hybrid HSE06's, with PBE0's and r²SCAN's beside them where those were obtained. The program is the DFT code, a plane-wave PAW code, at 420 eV, with one mean-value k-point in each supercell. In every functional the cell is held at r²SCAN's lattice, and the host's sites and the distances between them are r²SCAN's. At each charge r²SCAN relaxed many starts in the small cell (sites, bonds made or broken, spins and random moves), and the best of those in the main cell. HSE06 then relaxed the best few at the charges that might be stable, with further starts where a carrier might settle on one atom. PBE0, whose gap is wider, relaxed HSE06's lowest states again. Charged cells have Kumagai and Oba's correction (Phys. Rev. B 89, 195205), by our own code, with the static permittivity. Band edges are the perfect crystal's in the same functional, a hybrid's from a coarse mesh plus r²SCAN's change to a fine one, and they aren't shifted to the measured gap. As a check of the size, r²SCAN's lowest structures were relaxed again in the large cell. There is no spin–orbit coupling, dispersion term or vibrational energy. Each run's spin is collinear and fixed. Open shells with no net spin were tried only on dangling bonds in a covalent crystal, or where some moments had turned over by themselves. Holes on separate anions were mostly tried only with parallel spins, so their net spin is undecided.", "known_error": "Against 60 measured levels of pairs, most of them in Si and none a deep one in an oxide, this method's HSE06 missed by 0.09 eV on average and by at most 0.42, so close levels or spins may be in the wrong order, and 14 of the 60 came out metastable or at or beyond a band's edge. Against 18 measured binding energies HSE06 missed by 0.21 eV on average and by at most 0.74, nearly always binding too strongly. Other functionals' values weren't checked against measurements. Levels in wide-gap oxides and nitrides are probably less sure, since they move with the share of exact exchange. The large cell moved about 95% of r²SCAN's levels and bindings by 0.09 eV or less, though it tends to move a layered host's further. Searching 61 defects again, with three times the random moves, found a lower state in HSE06 for 5 of them, by 0.2 to 0.5 eV, and at 7 of 183 stable charges.", "definitions": "The two parts are nearest neighbours of their kinds of site, and an interstitial lies beside its partner or on an atom beside it. A binding energy is the separate parts' energy less the pair's, so it's positive where they attract. At a fixed charge the parts share it in the cheapest way that their counted states allow, which may leave a hole (h⁺) or an electron (e⁻) to the crystal. At a given Fermi level each has its own stable charge, and electrons come and go at that level. A neutral defect is the lowest of its neutral state and its charged ones with their carriers given to the crystal, at the band's edge or self-trapped. Each charge has the lowest sites, shape and spin that were found for it, so a level may join states on unlike sites. Levels are thermodynamic. Stable charges, structures and unlabelled values are HSE06's. A level at or just beyond an edge is of a localised state, and may lie inside the real gap, above all where HSE06's is too narrow. Another functional's values are for the same charges, from its own valence band, and may lie outside its own gap. They're left out where no such state was obtained in it, or its lowest isn't counted. A state isn't counted if a carrier has over 30% of its weight spread on the far half of the atoms, so shallow, hydrogen-like levels are missing, and such a donor or acceptor shows as charged across the gap. Nor is one in which the host breaks down at an extreme charge, by joining its anions with more holes than the parts bring or by further atoms leaving their sites, though most that have a milder charge's shape do count, as do most pairs with v_O at +2. Such states weren't searched in full. A state's energy is its cell's less the perfect cell's, with its electrons exchanged at the valence band's top and no reservoir for its atoms. Its nearest atoms are in Å from its middle. An atom's moment is the spin in its share of the cell, which can be a neighbour's dangling bond's. A small v is a vacancy.", "band_gap_eV": {"HSE06": 4.18, "PBE0": 4.9, "r2SCAN": 3.03}, "binding_energies": {"at_fixed_charge": [{"reaction": "Al_Ga(0) + In_Ga(0) → Al_Ga–In_Ga(0)", "binding_eV": {"HSE06": 0.03, "PBE0": 0.03, "r2SCAN": 0.03, "r2SCAN_in_the_large_cell": 0.02}}], "by_fermi_level_in_HSE06": [{"fermi_level": "the host's own trapped hole's", "reaction": "Al_Ga(0) + In_Ga(0) → Al_Ga–In_Ga(0)", "binding_eV": {"HSE06": 0.03}}, {"fermi_level": "mid-gap", "reaction": "Al_Ga(0) + In_Ga(0) → Al_Ga–In_Ga(0)", "binding_eV": {"HSE06": 0.03}}, {"fermi_level": "the conduction band's bottom", "reaction": "Al_Ga(0) + In_Ga(0) → Al_Ga–In_Ga(0)", "binding_eV": {"HSE06": 0.03}}], "between_neutral_defects_in_HSE06": {"binding_eV": {"HSE06": 0.03}, "with_their_carriers_in_the_crystal": []}}, "stable_charges_in_HSE06": [0], "charge_transition_levels": [], "parts_alone": {"Al_Ga": {"stable_charges_in_HSE06": [0], "charge_transition_levels": []}, "In_Ga": {"stable_charges_in_HSE06": [0], "charge_transition_levels": []}}, "states": [{"method": "HSE06", "charge": 0, "stable_for_fermi_levels_eV": [0.0, 4.18], "net_spin_μB": 0, "structure": "One Al lies on a 6-fold site of Ga, with 6 O at 1.87 to 2.01 Å. One In lies on a 6-fold site of Ga, with 6 O at 2.07 to 2.21 Å. Those two atoms are 3.08 Å apart.", "energy_eV": {"HSE06": 1425.468}, "of_which_Kumagai_Oba_correction_eV": 0, "nearest_atoms": ["Al 0.00 -1.54 0.03", "In 0.00 1.54 -0.03", "O 0.36 -0.17 -1.19", "O 0.31 -2.98 -1.12", "O -1.87 -1.49 -0.30", "O 1.86 -1.51 0.67", "O -0.17 -2.98 1.39", "O -0.15 -0.11 1.43", "O -2.05 1.55 -0.36", "O 0.40 3.21 -1.22", "O 1.99 1.55 0.74", "O -0.14 3.16 1.46"], "next_state_found": {"method": "HSE06", "higher_by_eV": {"HSE06": 0.1}, "net_spin_μB": 0, "structure": "One Al lies on a 4-fold site of Ga, with 4 O at 1.75 to 1.80 Å. One In lies on a 6-fold site of Ga, with 6 O at 2.09 to 2.19 Å. Those two atoms are 3.37 Å apart."}}], "search": {"charges_tried": [-2, -1, 0, 1], "r2SCAN_relaxations_in_the_small_cell": 192, "r2SCAN_relaxations_in_the_main_cell": 8, "HSE06_relaxations": 7}, "host_crystal": {"lattice": "relaxed in r²SCAN", "primitive_cell_Å": ["0.0000 3.0389 0.0000", "-1.3883 0.0000 5.6397", "6.1273 -1.5195 0.0024"], "atoms_Å": ["Ga 0.7000 0.0000 1.6630", "Ga 4.0390 1.5195 3.9792", "Ga 3.9246 0.0000 1.0480", "Ga 0.8144 1.5195 4.5941", "O 1.1667 0.0000 3.4363", "O 3.5723 1.5195 2.2059", "O 2.0360 0.0000 0.3591", "O 2.7030 1.5195 5.2830", "O 5.0319 0.0000 4.2674", "O -0.2929 1.5195 1.3748"], "static_permittivity_in_r2SCAN_xx_yy_zz": [10.2, 10.4, 12.2], "supercells": {"small": {"atoms": 80, "nearest_image_Å": 9.5}, "main": {"atoms": 170, "nearest_image_Å": 12.6, "matrix": [[-2, -2, -1], [-4, 1, 0], [1, -1, -2]], "k_point": [0.23, -0.188, -0.083]}, "large": {"atoms": 340, "nearest_image_Å": 16.3}}}, "notes_on_the_results": {"notes_with_values_in_HSE06_unless_they_name_another_method": ["In HSE06 the host traps a hole by itself, 0.24 eV from the band's edge, so a further one that a defect holds no more than 0.05 eV deeper isn't counted."]}, "run_times": ["search of many r²SCAN relaxations, four at a time, in the small cell, 6 runs (80 atoms): 523 to 925 s each on 16 vCPUs (AMD EPYC).", "r²SCAN relaxation, in the main cell, 9 runs: 52 to 241 s each on 8 vCPUs (AMD EPYC).", "HSE06 band edges, in the primitive cell (10 atoms): 16 s on 32 vCPUs (AMD EPYC).", "r²SCAN band edges, in the primitive cell, 2 runs (10 atoms): 4 to 44 s each on 32 vCPUs (AMD EPYC).", "HSE06 relaxation, in the main cell, 8 runs: 6 to 20 s each on one H100.", "r²SCAN relaxation, in the large cell: 58 s on 32 vCPUs (AMD EPYC).", "r²SCAN relaxation, in the large cell, 2 runs: 6 to 10 s each on one H100.", "PBE0 relaxation, in the main cell, 3 runs: 6 to 12 s each on one H100.", "PBE0 band edges, in the primitive cell (10 atoms): 13 s on 32 vCPUs (AMD EPYC)."]}